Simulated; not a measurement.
{"material": "amorphous SiO₂/largely crystalline HfO₂ with an oxide layer of 75% Ba and 25% Nb", "family": "dipole layers between amorphous silica and largely crystalline hafnia", "design": {"dopant": "Nb", "codopant": "Ba", "share": 75}, "added_cations_1e14_per_cm2": {"Ba": 5.44, "Nb": 1.81}, "method": "Learned potentials made this structure. NEP89 quenched the two films, and PET-MAD relaxed them, and then, with every mass set to 25 u, melted the middle of the stack at 5000 K, held it at 3200 K for 4.5 ps, cooled it to 1400 K in 9 ps and then to 100 K, and relaxed it. r²SCAN at 500 eV (PAW, Γ point, dipole correction) then relaxed it for up to 12 steps, towards 0.12 eV/Å. Atoms tagged 0 stayed where the potentials put them, and those tagged 2 moved as one body. The undoped stacks' and crystalline oxides' values were calculated beforehand in the DFT code, with the same PAW files. A threshold shift is the vacuum step of a blank, which is the same stack with a layer of HfO₂, less this stack's.", "check_against_measurements": "This method missed its check: for six elements, differences between mean shifts were 0.32 V off, where 0.25 was allowed and predicting no change gives 0.44. That supports a large change's direction, and not its size. The other quantities are unchecked. No measured shift was compared for Ba. No measured shift was compared for Nb.", "limits": "There is no silicon channel, gate metal or fixed charge, and the layer was put at the interface by hand. The potentials have no explicit long-range electrostatics. PET-MAD's energies favour large dipoles more than r²SCAN's do, so it probably exaggerates differences between layers. The slab's free faces can set its gap. The melt's height is fixed by an assumed volume for each oxide, which the added thickness mostly repeats.", "note": "This is one small glass. Its step scatters from glass to glass by 0.6 to 1.2 V, depending on the layer, so only the mean of many is a prediction. A state's shares are as the DFT code divides it among the atoms, and another division would give other shares.", "zero_of_the_shifts": "The blank only adds HfO₂ to HfO₂, which should shift nothing, yet its vacuum step lies 0.26 ± 0.05 V from that of the stack with no layer, for an unknown cause. So the zero of these shifts is unsure by about that much, and those from the blank were mostly more negative than the measured ones.", "threshold_shift_of_all_cells_V": {"mean": -1.18, "standard_error": 0.075, "cells": 127, "mean_from_the_stack_with_no_layer": -0.92}, "r2SCAN": {"vacuum_step_hafnia_less_silica_eV": -1.106, "slab_gap_eV": 4.074, "highest_filled_state_shares": {"O": 0.95, "Si": 0.03, "Hf": 0.0, "Ba": 0.02, "Nb": 0.0}, "lowest_empty_state_shares": {"O": 0.4, "Si": 0.0, "Hf": 0.6, "Ba": 0.0, "Nb": 0.0}, "threshold_shift_V": -0.246, "largest_force_left_eV_per_angstrom": 0.136, "dopants": {"Ba": {"effective_coordination_number": 4.93, "oxygen_bond_angstrom": 2.673, "share_of_its_oxygens_on_Si": 0.54, "share_of_its_oxygens_on_Hf": 0.29}, "Nb": {"effective_coordination_number": 3.99, "oxygen_bond_angstrom": 1.856, "share_of_its_oxygens_on_Si": 0.0, "share_of_its_oxygens_on_Hf": 0.5}}, "Si_O_Si_bridges": 45, "oxygens_on_one_Si": 6, "O_O_bonds": 0}, "structure_from_the_learned_potentials": {"cell_angstrom": [10.5, 10.5, 30.0], "elements": "O O O O Si O O Si O Si O Si O O O O O Si Si O O Si Si Si O Si O O O Si O O O Si Si O O O Si O Si O O Si O Si O O Si O O O O O Si O O O O O O Si O Si Si O O O Si O O Si O O Hf O O O O O Hf O Hf Hf O O O Hf Hf O Hf Hf O O Hf Hf O O O O O O O O O Hf O O Hf Hf O O O O O O O Hf O O O Hf Hf Hf O Hf Hf O O O Hf O O O Hf O O O Hf O Hf O Hf O Ba Ba O Ba O O Ba Ba O O O O O O Ba O Nb O Nb", "tags": "1110101011001110101010100111111101010000011100000000000110011100111100011122121222121121222221111111221212212122121121211121112222122112211121221111111111111111111", "positions_angstrom": [[2.412, 5.839, 11.746], [7.687, 8.276, 9.874], [9.682, 2.367, 12.188], [5.884, 2.443, 5.704], [9.974, 2.486, 10.617], [0.564, 1.267, 5.619], [7.017, 2.132, 12.184], [8.22, 1.629, 8.504], [8.746, 5.948, 9.48], [3.582, 5.335, 10.749], [4.979, 0.571, 7.469], [3.121, 4.092, 7.887], [6.602, 9.983, 11.784], [0.366, 8.905, 10.068], [1.004, 7.885, 12.434], [8.508, 2.124, 5.464], [9.145, 9.26, 11.922], [9.2, 8.319, 6.081], [1.31, 7.961, 9.178], [8.0, 7.351, 5.475], [5.774, 1.101, 9.934], [5.835, 0.018, 8.722], [7.681, 8.71, 11.463], [1.862, 1.843, 8.981], [3.276, 1.653, 5.835], [4.284, 7.754, 9.291], [8.534, 2.028, 10.002], [3.142, 4.963, 9.246], [10.18, 5.862, 11.656], [0.993, 6.239, 12.583], [10.329, 3.948, 9.998], [0.82, 6.408, 9.322], [7.012, 6.582, 7.752], [10.187, 5.538, 10.087], [3.934, 6.487, 6.374], [2.813, 8.22, 9.818], [9.583, 1.3, 7.701], [5.411, 6.386, 5.679], [4.66, 1.943, 6.654], [0.157, 7.94, 5.432], [6.974, 6.236, 6.151], [1.13, 10.366, 12.292], [3.122, 1.991, 10.003], [8.337, 2.205, 13.232], [1.915, 0.639, 7.89], [9.534, 1.0, 6.097], [1.792, 3.168, 8.019], [2.84, 7.321, 5.514], [8.152, 7.243, 8.712], [7.395, 0.229, 8.316], [2.162, 9.77, 5.629], [4.149, 7.168, 7.815], [7.429, 4.682, 5.833], [3.195, 5.057, 6.599], [1.643, 8.293, 6.012], [4.568, 1.315, 12.122], [4.661, 6.613, 10.457], [9.048, 9.944, 5.83], [7.467, 2.858, 7.746], [8.3, 3.626, 13.963], [4.337, 3.996, 11.342], [6.072, 1.014, 11.516], [4.41, 3.12, 7.743], [1.981, 0.748, 6.244], [3.498, 2.496, 11.534], [0.61, 1.566, 9.962], [5.244, 9.074, 9.216], [2.319, 2.701, 12.513], [7.337, 3.072, 6.138], [9.196, 7.953, 7.684], [1.437, 8.235, 7.608], [0.262, 9.189, 11.703], [0.771, 5.73, 14.026], [0.538, 8.496, 20.825], [2.29, 0.516, 24.14], [0.538, 6.915, 24.564], [7.415, 7.15, 16.681], [2.294, 9.763, 22.556], [5.265, 0.747, 19.162], [5.791, 9.77, 22.552], [9.29, 0.517, 24.138], [5.791, 7.243, 22.753], [9.372, 4.463, 20.332], [5.79, 0.52, 24.137], [7.539, 3.736, 20.879], [7.612, 8.594, 20.941], [5.79, 1.993, 22.747], [6.059, 9.929, 20.41], [7.542, 8.357, 23.036], [7.541, 4.474, 24.509], [5.79, 5.769, 24.141], [0.542, 3.102, 23.038], [4.042, 4.474, 24.513], [0.584, 3.288, 20.955], [7.579, 7.374, 18.55], [9.311, 9.892, 20.442], [0.17, 7.671, 17.061], [6.259, 6.238, 19.598], [0.756, 3.628, 16.277], [3.636, 2.748, 16.971], [0.541, 4.472, 24.509], [9.291, 7.238, 22.743], [7.741, 0.571, 20.182], [7.544, 6.917, 24.563], [5.905, 8.653, 18.844], [7.542, 3.107, 23.035], [2.291, 7.235, 22.75], [0.529, 5.798, 20.642], [4.04, 8.355, 23.04], [0.678, 1.906, 19.389], [7.541, 9.724, 24.511], [0.539, 9.722, 24.507], [2.148, 3.305, 18.929], [2.291, 1.985, 22.748], [2.492, 0.778, 19.238], [3.889, 5.86, 20.442], [4.039, 6.915, 24.568], [5.703, 4.527, 20.394], [9.292, 1.988, 22.749], [5.643, 3.469, 18.754], [3.974, 3.269, 20.834], [2.214, 4.714, 20.4], [4.04, 3.106, 23.038], [4.288, 7.392, 19.196], [4.542, 6.608, 17.434], [2.188, 9.726, 20.447], [2.29, 5.766, 24.142], [5.79, 4.521, 22.554], [4.04, 1.665, 24.564], [4.042, 9.724, 24.513], [2.376, 4.311, 16.931], [7.54, 1.667, 24.562], [9.288, 9.766, 22.553], [2.359, 8.262, 19.03], [4.02, 2.237, 18.836], [9.292, 4.515, 22.552], [0.541, 1.664, 24.567], [9.093, 5.939, 18.963], [0.498, 7.138, 19.051], [4.104, 8.885, 20.853], [9.29, 5.768, 24.136], [8.445, 9.927, 16.593], [0.542, 8.352, 23.035], [2.293, 4.514, 22.557], [0.841, 1.816, 14.305], [6.847, 5.057, 12.369], [9.28, 8.535, 18.926], [3.334, 9.176, 12.711], [9.565, 3.077, 18.916], [6.066, 5.564, 14.685], [7.173, 9.043, 14.68], [7.571, 1.761, 17.891], [8.454, 0.918, 14.128], [4.568, 8.075, 14.682], [1.87, 5.704, 18.448], [10.151, 0.367, 18.515], [3.249, 5.34, 15.405], [7.213, 7.563, 12.438], [9.41, 5.386, 15.668], [0.502, 0.562, 20.881], [4.737, 6.433, 15.545], [0.785, 10.252, 15.864], [10.16, 9.54, 17.049]]}, "structure_after_r2SCAN": {"cell_angstrom": [10.5, 10.5, 30.0], "elements": "O O O O Si O O Si O Si O Si O O O O O Si Si O O Si Si Si O Si O O O Si O O O Si Si O O O Si O Si O O Si O Si O O Si O O O O O Si O O O O O O Si O Si Si O O O Si O O Si O O Hf O O O O O Hf O Hf Hf O O O Hf Hf O Hf Hf O O Hf Hf O O O O O O O O O Hf O O Hf Hf O O O O O O O Hf O O O Hf Hf Hf O Hf Hf O O O Hf O O O Hf O O O Hf O Hf O Hf O Ba Ba O Ba O O Ba Ba O O O O O O Ba O Nb O Nb", "tags": "1110101011001110101010100111111101010000011100000000000110011100111100011122121222121121222221111111221212212122121121211121112222122112211121221111111111111111111", "positions_angstrom": [[2.507, 5.856, 11.704], [7.702, 8.32, 9.836], [9.699, 2.389, 12.173], [5.884, 2.443, 5.704], [9.973, 2.512, 10.602], [0.564, 1.267, 5.619], [7.054, 2.121, 12.255], [8.22, 1.629, 8.504], [8.759, 5.993, 9.552], [3.666, 5.335, 10.714], [4.979, 0.571, 7.469], [3.121, 4.092, 7.887], [6.677, 10.007, 11.77], [0.421, 9.004, 10.014], [1.101, 7.96, 12.339], [8.508, 2.124, 5.464], [9.209, 9.295, 11.878], [9.2, 8.319, 6.081], [1.352, 7.994, 9.183], [8.0, 7.351, 5.475], [5.8, 1.102, 9.947], [5.835, 0.018, 8.722], [7.732, 8.747, 11.424], [1.862, 1.843, 8.981], [3.276, 1.653, 5.835], [4.309, 7.758, 9.293], [8.532, 2.047, 9.998], [3.147, 4.957, 9.241], [10.282, 5.856, 11.715], [1.141, 6.324, 12.538], [10.314, 3.982, 10.001], [0.826, 6.454, 9.36], [7.012, 6.582, 7.752], [10.215, 5.574, 10.131], [3.934, 6.487, 6.374], [2.846, 8.214, 9.811], [9.583, 1.3, 7.701], [5.411, 6.386, 5.679], [4.66, 1.943, 6.654], [0.157, 7.94, 5.432], [6.974, 6.236, 6.151], [1.103, 10.466, 12.301], [3.138, 1.985, 9.984], [8.398, 2.224, 13.264], [1.915, 0.639, 7.89], [9.534, 1.0, 6.097], [1.792, 3.168, 8.019], [2.84, 7.321, 5.514], [8.152, 7.243, 8.712], [7.395, 0.229, 8.316], [2.162, 9.77, 5.629], [4.149, 7.168, 7.815], [7.429, 4.682, 5.833], [3.195, 5.057, 6.599], [1.643, 8.293, 6.012], [4.6, 1.342, 12.123], [4.742, 6.588, 10.395], [9.048, 9.944, 5.83], [7.467, 2.858, 7.746], [8.445, 3.642, 14.004], [4.415, 3.987, 11.292], [6.106, 1.018, 11.535], [4.41, 3.12, 7.743], [1.981, 0.748, 6.244], [3.552, 2.511, 11.498], [0.61, 1.592, 9.96], [5.268, 9.07, 9.19], [2.367, 2.765, 12.466], [7.337, 3.072, 6.138], [9.196, 7.953, 7.684], [1.437, 8.235, 7.608], [0.331, 9.266, 11.642], [1.053, 5.894, 14.028], [1.625, 8.556, 20.701], [3.4, 0.586, 23.998], [1.648, 6.984, 24.422], [8.616, 7.252, 16.683], [3.404, 9.833, 22.414], [6.386, 0.818, 18.987], [6.901, 9.84, 22.41], [10.4, 0.587, 23.996], [6.901, 7.313, 22.611], [10.469, 4.495, 20.215], [6.9, 0.59, 23.995], [8.625, 3.802, 20.749], [8.722, 8.644, 20.774], [6.9, 2.063, 22.605], [7.166, 10.025, 20.262], [8.652, 8.427, 22.894], [8.651, 4.544, 24.367], [6.9, 5.839, 23.999], [1.652, 3.172, 22.896], [5.152, 4.544, 24.371], [1.687, 3.328, 20.808], [8.706, 7.458, 18.544], [10.428, 9.93, 20.3], [1.353, 7.727, 16.926], [7.3, 6.304, 19.476], [1.536, 3.458, 16.277], [4.618, 2.765, 16.8], [1.651, 4.542, 24.368], [10.401, 7.308, 22.602], [8.869, 0.608, 19.986], [8.654, 6.987, 24.421], [7.022, 8.742, 18.715], [8.652, 3.176, 22.894], [3.401, 7.305, 22.608], [1.635, 5.856, 20.531], [5.15, 8.425, 22.898], [1.756, 1.944, 19.208], [8.651, 9.794, 24.369], [1.649, 9.792, 24.365], [3.229, 3.322, 18.797], [3.401, 2.055, 22.607], [3.615, 0.816, 19.118], [4.961, 5.891, 20.294], [5.149, 6.985, 24.426], [6.782, 4.557, 20.241], [10.402, 2.058, 22.607], [6.734, 3.53, 18.575], [5.082, 3.308, 20.677], [3.289, 4.753, 20.257], [5.15, 3.176, 22.896], [5.429, 7.459, 19.125], [5.473, 6.751, 17.319], [3.288, 9.773, 20.308], [3.4, 5.836, 24.0], [6.9, 4.591, 22.412], [5.15, 1.735, 24.422], [5.152, 9.794, 24.371], [3.197, 4.196, 16.781], [8.65, 1.737, 24.42], [10.398, 9.836, 22.411], [3.459, 8.268, 18.947], [5.107, 2.293, 18.651], [10.402, 4.585, 22.41], [1.651, 1.734, 24.426], [10.168, 5.984, 18.874], [1.61, 7.174, 18.91], [5.224, 8.963, 20.714], [10.4, 5.838, 23.994], [9.621, 9.94, 16.291], [1.652, 8.422, 22.893], [3.403, 4.584, 22.415], [0.927, 1.857, 14.217], [7.054, 5.095, 12.349], [10.421, 8.614, 18.75], [3.237, 9.433, 13.356], [10.599, 3.082, 18.829], [6.792, 5.952, 14.724], [7.83, 8.94, 14.684], [8.648, 1.732, 17.672], [8.584, 0.964, 14.192], [5.058, 8.239, 14.71], [2.847, 5.666, 18.281], [11.327, 0.414, 18.235], [3.874, 5.365, 15.272], [7.348, 7.569, 12.389], [9.939, 5.267, 15.741], [1.583, 0.612, 20.698], [5.28, 6.578, 15.468], [1.874, 10.203, 15.482], [11.298, 9.55, 16.813]]}, "run_times": ["melt and quench of 2 cells with the learned potential PET-MAD, 64 runs (163 atoms): 2,901 to 10,385 s each on 4 vCPUs (AMD EPYC, Intel Xeon).", "r²SCAN relaxation, 127 runs (163 atoms): 127 to 1,508 s each on 16 vCPUs (AMD EPYC, Intel Xeon).", "HSE06 single point, 4 runs (163 atoms): 476 to 915 s each on 16 vCPUs (AMD EPYC, Intel Xeon)."]}